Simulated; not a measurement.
{"series": "Atoms on a site of Mo, beside P on a site of S, in monolayer MoS₂", "what_changes": "what is put in", "about": "These values are gathered from the members' own records, and the series may have further members that aren't given here. A pair of members is compared in the methods that have both. The methods disagree on it if two put it in opposite orders, each by more than any stated margin, and it's otherwise too close to tell if one is within that margin. Signs are counted likewise. A percentage is null where the mean size is within the margin. Agreement between methods doesn't show that they're right.", "quantities": [{"quantity": "the neutral defect's formation energy, with every element from its own phase, in eV", "methods_and_checks": ["Plane-wave DFT, of single defects or pairs in free-standing monolayers, in cells of 72 to 252 sites at Γ, with no spin–orbit coupling. Each charge's lowest shape and spin was searched for, and charged cells are corrected to a lone defect. HSE06, r²SCAN+rVV10 and rev-vdW-DF2 are relaxed on their own lattices. The screened hybrid, whose exact exchange follows the sheet's screening, is a single point on HSE06's structure. X_Y is X on a site of Y, v a vacancy, ad an adatom and i an interstitial. The levels missed their lab check, by about 15% of the gap against 12 that were measured on substrates, and ordered those no better than chance. HSE06's type of doping was right in 24 of 26 cases. No formation energy was checked against a measurement."], "members": [{"member": "V_Mo–P_S", "note": "Its reservoir is a metal that HSE06 suits poorly.", "HSE06": 2.24, "r²SCAN+rVV10": 2.26, "rev-vdW-DF2": 2.26}, {"member": "Nb_Mo–P_S", "HSE06": 1.79, "r²SCAN+rVV10": 1.72, "rev-vdW-DF2": 1.77}, {"member": "Re_Mo–P_S", "note": "Its reservoir is a metal that HSE06 suits poorly.", "HSE06": 2.02, "r²SCAN+rVV10": 2.22, "rev-vdW-DF2": 2.1}], "agreement": {"margin": 0.1, "all methods": {"on_each_member's_sign": {"agree": 3, "disagree": 0}, "on_each_pair's_order": {"agree": 2, "disagree": 0, "too_close_to_tell": 1}}, "r²SCAN+rVV10 against HSE06": {"on_each_member's_sign": {"agree": 3, "disagree": 0}, "on_each_pair's_order": {"agree": 2, "disagree": 0, "too_close_to_tell": 1}, "mean_difference": 0.05, "mean_absolute_difference_as_percent_of_the_mean_size": 4.8, "mean_absolute_difference_in_changes_between_members_as_percent_of_their_mean_size": 60.0}, "rev-vdW-DF2 against HSE06": {"on_each_member's_sign": {"agree": 3, "disagree": 0}, "on_each_pair's_order": {"agree": 3, "disagree": 0}, "mean_difference": 0.0267, "mean_absolute_difference_as_percent_of_the_mean_size": 2.0, "mean_absolute_difference_in_changes_between_members_as_percent_of_their_mean_size": 22.2}}}, {"quantity": "the (+1/0) level, in eV above the middle of each method's own gap", "methods_and_checks": ["Plane-wave DFT, of single defects or pairs in free-standing monolayers, in cells of 72 to 252 sites at Γ, with no spin–orbit coupling. Each charge's lowest shape and spin was searched for, and charged cells are corrected to a lone defect. HSE06, r²SCAN+rVV10 and rev-vdW-DF2 are relaxed on their own lattices. The screened hybrid, whose exact exchange follows the sheet's screening, is a single point on HSE06's structure. X_Y is X on a site of Y, v a vacancy, ad an adatom and i an interstitial. The levels missed their lab check, by about 15% of the gap against 12 that were measured on substrates, and ordered those no better than chance. HSE06's type of doping was right in 24 of 26 cases. No formation energy was checked against a measurement."], "members": [{"member": "V_Mo–P_S", "note": "HSE06's gap is 2.22 eV. At the charge +1, r²SCAN+rVV10 has another shape or spin than HSE06, and rev-vdW-DF2 starts from that.", "HSE06": -1.23, "screened hybrid": -1.2, "r²SCAN+rVV10": -1.14, "rev-vdW-DF2": -1.1}, {"member": "Nb_Mo–P_S", "note": "HSE06's gap is 2.22 eV.", "HSE06": -1.27, "screened hybrid": -1.23}, {"member": "Re_Mo–P_S", "note": "HSE06's gap is 2.22 eV.", "HSE06": -1.34, "screened hybrid": -1.3}], "agreement": {"margin": 0.1, "all methods": {"on_each_member's_sign": {"agree": 3, "disagree": 0}, "on_each_pair's_order": {"agree": 0, "disagree": 0, "too_close_to_tell": 3}}, "screened hybrid against HSE06": {"on_each_member's_sign": {"agree": 3, "disagree": 0}, "on_each_pair's_order": {"agree": 0, "disagree": 0, "too_close_to_tell": 3}, "mean_difference": 0.0367, "mean_absolute_difference_as_percent_of_the_mean_size": 2.9, "mean_absolute_difference_in_changes_between_members_as_percent_of_their_mean_size": null}}}, {"quantity": "the (0/-1) level, in eV above the middle of each method's own gap", "methods_and_checks": ["Plane-wave DFT, of single defects or pairs in free-standing monolayers, in cells of 72 to 252 sites at Γ, with no spin–orbit coupling. Each charge's lowest shape and spin was searched for, and charged cells are corrected to a lone defect. HSE06, r²SCAN+rVV10 and rev-vdW-DF2 are relaxed on their own lattices. The screened hybrid, whose exact exchange follows the sheet's screening, is a single point on HSE06's structure. X_Y is X on a site of Y, v a vacancy, ad an adatom and i an interstitial. The levels missed their lab check, by about 15% of the gap against 12 that were measured on substrates, and ordered those no better than chance. HSE06's type of doping was right in 24 of 26 cases. No formation energy was checked against a measurement."], "members": [{"member": "V_Mo–P_S", "note": "HSE06's gap is 2.22 eV.", "HSE06": -0.31, "screened hybrid": -0.29, "r²SCAN+rVV10": -0.27, "rev-vdW-DF2": -0.28}, {"member": "Nb_Mo–P_S", "note": "HSE06's gap is 2.22 eV.", "HSE06": -0.39, "screened hybrid": -0.36, "r²SCAN+rVV10": -0.28, "rev-vdW-DF2": -0.27}, {"member": "Re_Mo–P_S", "note": "No such level was found in or near the gap."}], "agreement": {"margin": 0.1, "all methods": {"on_each_member's_sign": {"agree": 2, "disagree": 0}, "on_each_pair's_order": {"agree": 0, "disagree": 0, "too_close_to_tell": 1}}, "screened hybrid against HSE06": {"on_each_member's_sign": {"agree": 2, "disagree": 0}, "on_each_pair's_order": {"agree": 0, "disagree": 0, "too_close_to_tell": 1}, "mean_difference": 0.025, "mean_absolute_difference_as_percent_of_the_mean_size": 7.1, "mean_absolute_difference_in_changes_between_members_as_percent_of_their_mean_size": null}, "r²SCAN+rVV10 against HSE06": {"on_each_member's_sign": {"agree": 2, "disagree": 0}, "on_each_pair's_order": {"agree": 0, "disagree": 0, "too_close_to_tell": 1}, "mean_difference": 0.075, "mean_absolute_difference_as_percent_of_the_mean_size": 21.4, "mean_absolute_difference_in_changes_between_members_as_percent_of_their_mean_size": null}, "rev-vdW-DF2 against HSE06": {"on_each_member's_sign": {"agree": 2, "disagree": 0}, "on_each_pair's_order": {"agree": 0, "disagree": 0, "too_close_to_tell": 1}, "mean_difference": 0.075, "mean_absolute_difference_as_percent_of_the_mean_size": 21.4, "mean_absolute_difference_in_changes_between_members_as_percent_of_their_mean_size": null}}}]}